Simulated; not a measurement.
{"formula": "C4H10Cl4S2Te", "space_group": "P2_1", "property": "electric field gradients and quadrupole couplings", "method": {"name": "r²SCAN+rVV10", "program": "dft", "known_error": "In our tests on 74 crystals, 83 quadrupole couplings of various elements lay typically 10% from the measured ones, and within 25% four times in five, though small ones can be far off."}, "notes": ["The gradients are for atoms at rest. Vzz is the tensor's principal value of largest size. A coupling is the size of eQVzz/h, for the isotope's tabulated quadrupole moment Q (Stone, IAEA, INDC(NDS)-0833, 2021). A site's number counts its element's sites in the structure's order.", "Spin–orbit coupling is left out, which can move the gradients at and beside Te. In our tests it moved some heavy elements' by next to nothing, and Bi's in Bi₂Se₃ by over half.", "Our tests had no ²H. Where water or a CH₃, NH₃ or NH₄ group turns, a measured coupling is an average, and can be far smaller.", "The remaining notes are on the crystal's structure and ground state.", "In a crystal of molecules, the gap in r²SCAN+rVV10 was typically 35 to 45% narrower than by G₀W₀ in our tests.", "With spin–orbit coupling a gap in r²SCAN+rVV10 is usually too narrow, so it needn't be nearer the real one than the gap without."], "caution": "Some of these results are doubtful; see the notes after them.", "structure": {"cell": {"a": 7.295, "b": 11.536, "c": 7.946, "beta": 116.32}, "sites": [["C", "2a", 0.0492, 0, 0.2597], ["C", "2a", 0.3227, 0.7367, 0.1637], ["C", "2a", 0.3915, 0.2149, 0.455], ["C", "2a", 0.4491, 0.0898, 0.4472], ["H", "2a", 0.0097, 0.588, 0.755], ["H", "2a", 0.0609, 0.4397, 0.731], ["H", "2a", 0.0784, 0.9767, 0.1408], ["H", "2a", 0.2285, 0.7805, 0.2188], ["H", "2a", 0.2333, 0.2338, 0.3572], ["H", "2a", 0.2898, 0.6441, 0.1492], ["H", "2a", 0.2954, 0.7738, 0.0284], ["H", "2a", 0.3983, 0.569, 0.4444], ["H", "2a", 0.4492, 0.0732, 0.3116], ["H", "2a", 0.4894, 0.2715, 0.4194], ["Te", "2a", 0.1882, 0.0974, 0.7456], ["S", "2a", 0.2815, 0.9827, 0.4733], ["S", "2a", 0.4142, 0.2661, 0.6792], ["Cl", "2a", 0.0597, 0.4503, 0.2326], ["Cl", "2a", 0.0952, 0.7137, 0.5122], ["Cl", "2a", 0.1948, 0.2279, 0.9927], ["Cl", "2a", 0.5003, 0.994, 0.9758]], "relaxed_in": "r²SCAN+rVV10", "starting_structure": "a measured one from the Crystallography Open Database"}, "values": {"sites": {"C1": {"Vzz_1e21_V_per_m2": 3.22, "asymmetry": 0.05}, "C2": {"Vzz_1e21_V_per_m2": 3.24, "asymmetry": 0.04}, "C3": {"Vzz_1e21_V_per_m2": 3.06, "asymmetry": 0.36}, "C4": {"Vzz_1e21_V_per_m2": 2.91, "asymmetry": 0.45}, "H1": {"Vzz_1e21_V_per_m2": 2.77, "asymmetry": 0.05, "isotope": "2H", "quadrupole_coupling_size_MHz": 0.191, "highest_NQR_line_MHz": 0.146}, "H2": {"Vzz_1e21_V_per_m2": 2.77, "asymmetry": 0.05, "isotope": "2H", "quadrupole_coupling_size_MHz": 0.192, "highest_NQR_line_MHz": 0.146}, "H3": {"Vzz_1e21_V_per_m2": 2.73, "asymmetry": 0.04, "isotope": "2H", "quadrupole_coupling_size_MHz": 0.189, "highest_NQR_line_MHz": 0.144}, "H4": {"Vzz_1e21_V_per_m2": 2.78, "asymmetry": 0.04, "isotope": "2H", "quadrupole_coupling_size_MHz": 0.192, "highest_NQR_line_MHz": 0.146}, "H5": {"Vzz_1e21_V_per_m2": 2.69, "asymmetry": 0.04, "isotope": "2H", "quadrupole_coupling_size_MHz": 0.186, "highest_NQR_line_MHz": 0.141}, "H6": {"Vzz_1e21_V_per_m2": 2.74, "asymmetry": 0.05, "isotope": "2H", "quadrupole_coupling_size_MHz": 0.189, "highest_NQR_line_MHz": 0.144}, "H7": {"Vzz_1e21_V_per_m2": 2.75, "asymmetry": 0.05, "isotope": "2H", "quadrupole_coupling_size_MHz": 0.19, "highest_NQR_line_MHz": 0.145}, "H8": {"Vzz_1e21_V_per_m2": 2.65, "asymmetry": 0.04, "isotope": "2H", "quadrupole_coupling_size_MHz": 0.183, "highest_NQR_line_MHz": 0.139}, "H9": {"Vzz_1e21_V_per_m2": 2.63, "asymmetry": 0.05, "isotope": "2H", "quadrupole_coupling_size_MHz": 0.182, "highest_NQR_line_MHz": 0.139}, "H10": {"Vzz_1e21_V_per_m2": 2.66, "asymmetry": 0.05, "isotope": "2H", "quadrupole_coupling_size_MHz": 0.183, "highest_NQR_line_MHz": 0.14}, "Te": {"Vzz_1e21_V_per_m2": -5.86, "asymmetry": 1.0}, "S1": {"Vzz_1e21_V_per_m2": -16.2, "asymmetry": 0.91, "isotope": "33S", "quadrupole_coupling_size_MHz": 27.1, "highest_NQR_line_MHz": 15.3}, "S2": {"Vzz_1e21_V_per_m2": -14.8, "asymmetry": 0.89, "isotope": "33S", "quadrupole_coupling_size_MHz": 24.9, "highest_NQR_line_MHz": 14.0}, "Cl1": {"Vzz_1e21_V_per_m2": 16.8, "asymmetry": 0.04, "Vzz_axis": "towards a neighbouring Te", "isotope": "35Cl", "quadrupole_coupling_size_MHz": 33.1, "highest_NQR_line_MHz": 16.6}, "Cl2": {"Vzz_1e21_V_per_m2": 15.9, "asymmetry": 0.09, "Vzz_axis": "towards a neighbouring Te", "isotope": "35Cl", "quadrupole_coupling_size_MHz": 31.4, "highest_NQR_line_MHz": 15.7}, "Cl3": {"Vzz_1e21_V_per_m2": 21.4, "asymmetry": 0.05, "Vzz_axis": "towards a neighbouring Te", "isotope": "35Cl", "quadrupole_coupling_size_MHz": 42.3, "highest_NQR_line_MHz": 21.1}, "Cl4": {"Vzz_1e21_V_per_m2": 17.6, "asymmetry": 0.12, "Vzz_axis": "towards a neighbouring Te", "isotope": "35Cl", "quadrupole_coupling_size_MHz": 34.8, "highest_NQR_line_MHz": 17.4}}}, "ground_state": {"method": "r²SCAN+rVV10", "program": "dft", "energy_above_hull_meV_per_atom": 14, "magnetic_order": "none"}, "notes_on_the_results": {"notes": ["By Löwdin's projections, Cl1's p orbital along the axis of Vzz holds 1.60 electrons, and the two across it 1.93 each on average; Cl3's p orbital along the axis of Vzz holds 1.54 electrons, and the two across it 1.94 each on average; Cl4's p orbital along the axis of Vzz holds 1.59 electrons, and the two across it 1.94 each on average. These counts move charge from anions to cations, so they compare only between sites with like neighbours, and to about 0.03 electron. In our tests such counts followed large changes of a gradient, but not always those of about 10%.", "Where the asymmetry is near 1, Vzz's sign and axis say little."]}, "run_times": {"this_property": ["r²SCAN+rVV10 single point with electric field gradients (42 atoms, 90 k-points): 26 s on 16 vCPUs (AMD EPYC).", "r²SCAN+rVV10 single point (42 atoms, 90 k-points): 42 s on 16 vCPUs (AMD EPYC).", "Together these used 18 vCPU-minutes."]}}